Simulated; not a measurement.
{"formula": "Cd2VCl6", "space_group": "R-3", "property": "magnetic ground state among collinear orders", "method": {"name": "r²SCAN+U+rVV10 (U = 1 eV on V)", "program": "dft", "known_error": "On oxides and halides with a U in our tests, it told rightly whether a magnet has a net moment or is an antiferromagnet in 158 of 184, missed measured ordered moments by 0.3 μB on average, and gave an order to 10 of 11 that really have none. Its competing phases and elements may have used any of our builds. Put on one zero, their energies agreed within 0.13 meV per atom in nine of ten, but about one magnetic run in fifty ended in another state."}, "notes": ["The moments are spins alone, and a site's is that within a sphere whose radius is about 0.4 of its atom's shortest bond.", "In our tests on five chlorides and bromides, the gap in r²SCAN with a U was up to 1.5 eV too narrow."], "caution": "Some of these results are doubtful; see the notes after them.", "structure": {"cell": {"a": 6.434, "c": 17.852}, "sites": [["Cd", "6c", 0, 0, 0.1901], ["V", "3a", 0, 0, 0], ["Cl", "18f", 0.0215, 0.3192, 0.084]], "relaxed_in": "r²SCAN+U+rVV10 (U = 1 eV on V)", "starting_structure": "a calculated one from the Alexandria database"}, "values": {"magnetic_order": "antiferromagnetic", "kind_of_order_is_decided_in_this_method": true, "net_moment_μB_per_formula_unit": 0.0, "site_moments_μB": {"V": [2.48, -2.48]}, "list_of_orders": [{"order": "the ground state's order (spins opposed in 2/3 of the V–V pairs at 6.43 Å and 2/3 at 7.01 Å)", "energy_meV_per_magnetic_atom": -0.7}, {"order": "spins opposed in 2/3 of the V–V pairs at 6.43 Å and 1/3 at 7.01 Å", "energy_meV_per_magnetic_atom": -0.7}, {"order": "spins opposed in none of the V–V pairs at 6.43 Å and all at 7.01 Å", "energy_meV_per_magnetic_atom": -0.1}, {"order": "parallel spins", "energy_meV_per_magnetic_atom": 0}]}, "ground_state": {"method": "r²SCAN+U+rVV10", "program": "dft", "energy_above_hull_meV_per_atom": 48}, "notes_on_the_results": {"notes": ["By their coarse meshes of k-points, the list's energies can be several meV off.", "The lowest orders that were compared lie within 1 meV per magnetic atom of each other, so in this method the crystal would order only below about 10 K, if at all, unless other pairs of spins couple more strongly.", "Spins are opposed in 2/3 of the V–V pairs at 6.43 Å and in 2/3 at 7.01 Å. The spins form alternating (012) layers, 4.7 Å apart. With its spins parallel, the net moment is 3.00 μB per formula unit, which counts the spin outside the spheres too.", "This is the lowest state found from five collinear starts. The list's distances and energies, per V, are from rougher runs with fewer k-points, on the structure relaxed from parallel spins. With the full k-points, and relaxed only where that promised a gain, this state lies 0.7 meV per V below parallel spins. Relaxing this order promised next to no gain, so its structure is the one to which the parallel start relaxed. The list leaves out the state without moments, which lies at +3130."]}}